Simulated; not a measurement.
{"formula": "TiCl4", "space_group": "P2_1/c", "property": "relaxed structure and ground state", "method": {"name": "r²SCAN-L", "program": "VASP 6.6.1", "in_general": "The crystal is relaxed with density functional theory in VASP, a plane-wave PAW code, using r²SCAN-L, a meta-GGA functional that takes the density's Laplacian in place of the orbitals' kinetic energy, with spin. DFT starts from a learned potential's guess (PET-MAD or PET-OMat) where that lies near the starting structure, and from the starting structure too where the guess goes far. A few collinear magnetic orders are tried wherever a moment survives, and the relaxation keeps the starting symmetry unless such an order lowers it. All this is at 0 K, for perfectly ordered crystals, without zero-point energy, spin–orbit coupling, a Hubbard U or long-range dispersion forces. VASP gives the energies, forces and stresses, and our own optimiser moves the atoms and the cell, with the stress corrected for the finite cutoff. With moments it converges badly in VASP at these settings. In our tests on 16 small magnets a tenth of its runs failed, and only four crystals had a result after four or more hours on 16 CPUs. Four elements that it doesn't take here converged in it to energies that seem too low by over 0.1 eV per atom, and a compound could do the same.", "caveats": ["In our tests this functional took one or more elements, which it isn't run on, to energies that seem too low by over 0.1 eV per atom. A compound could do the same."]}, "structure": {"cell": {"a": 9.77, "b": 6.539, "c": 9.796, "beta": 101.99}, "sites": [["Ti", "4e", 0.2495, 0.0773, 0.3678], ["Cl", "4e", 0.0708, 0.0757, 0.1935], ["Cl", "4e", 0.1934, 0.5786, 0.0443], ["Cl", "4e", 0.3094, 0.1089, 0.9244], ["Cl", "4e", 0.423, 0.5809, 0.8061]], "relaxed_in": "r²SCAN-L", "starting_structure": "a measured one from the Crystallography Open Database", "before_relaxation": {"space_group": "P2_1/c", "cell": {"a": 9.67, "b": 6.474, "c": 9.682, "beta": 102.17}, "sites": [["Ti", "4e", 0.2491, 0.0767, 0.3667], ["Cl", "4e", 0.0686, 0.0749, 0.1911], ["Cl", "4e", 0.1932, 0.5797, 0.0447], ["Cl", "4e", 0.3102, 0.1077, 0.9235], ["Cl", "4e", 0.4228, 0.5833, 0.8043]]}}, "values": {"volume_Å3_per_atom": 30.61, "density_g_per_cm3": 2.06, "formation_energy_eV_per_atom": -1.786, "band_gap_eV": 3.44, "least_direct_gap_eV": 3.46, "magnetic_order": "none"}, "measured": ["Measured at 150 K: a = 9.670 Å, b = 6.474 Å, c = 9.682 Å and β = 102.17° (Dawson et al., Acta Crystallographica E, 2002; COD 2201249). The relaxed volume is 3.3% larger. In the measured cell, the relaxed fractional coordinates put every atom within 0.03 Å of its measured place."], "notes_on_the_results": {"notes": ["Relaxed TiCl₄: space group P2_1/c, 20 atoms in the primitive cell, 30.61 Å³ per atom, 2.06 g/cm³", "Neighbours: Ti has 4 Cl (3 at 2.17 and 1 at 2.18 Å) [TiCl₄ tetrahedron]. Cl1 has 1 Ti at 2.17 Å. Cl2 has 1 Ti at 2.17 Å. Cl3 has 1 Ti at 2.17 Å. Cl4 has 1 Ti at 2.18 Å.", "The strongest bonds, judged by their lengths, form separate TiCl₄ groups, and the shortest contact between those is Cl–Cl at 3.77 Å.", "Formation energy: −1.786 eV per atom, from hcp Ti (space group P6_3/mmc) and Cl₂ molecules.", "Magnetism: no moments survive from a start with parallel spins.", "Band gap (r²SCAN-L): 3.44 eV, indirect, from the zone-boundary point k = (0.5, 0, 0) to the zone-boundary point k = (0, 0.5, 0.5). The least direct gap is 3.46 eV, at a point near k = (0, 0.43, 0). Here k is in the reciprocal axes of the conventional cell."]}, "run_times": {"this_calculation": ["VASP, r²SCAN-L single point (20 atoms, 12 k-points, spin-polarised, light settings): 5.0 min on 16 vCPUs (AMD EPYC).", "The learned potential PET-OMat, finite-difference Hessian to precondition DFT's relaxation, 2 runs (20 atoms): 11 to 12 s each on 4 vCPUs (AMD EPYC).", "VASP, r²SCAN-L relaxation, 2 runs (20 atoms): 12 min (12 k-points, 4 steps) and 17 min (32 k-points, 3 steps) on 16 vCPUs (AMD EPYC).", "VASP, r²SCAN-L single point with band energies (20 atoms, 18 k-points, bands at 154 k-points): 28 min on 16 vCPUs (AMD EPYC).", "Together these used 17 vCPU-hours."]}}